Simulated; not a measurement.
{"formula": "La3BiTe3", "space_group": "R-3", "property": "Seebeck coefficient against doping and temperature", "of": {"carriers": "holes"}, "method": {"name": "Boltzmann equation at a constant relaxation time, on HSE06's bands with spin–orbit coupling, as our own script fitted them to its levels and r²SCAN's", "program": "The DFT code and BoltzTraP2 26.3.1", "known_error": "In our tests on 16 doped crystals with gaps under 1 eV in r²SCAN, it missed 66 measured coefficients by 20 μV/K in the median, and nine in ten by under 70."}, "notes": ["BoltzTraP2 interpolated the bands from 159 k-points that symmetry leaves distinct, and misses further points near the edges by about 3 meV.", "The undoped values hang on the gap, and the coefficient above all on the assumption that electrons and holes have the same relaxation time. At 300 K they hold only for a perfect crystal, since a real one's defects can outnumber so few carriers.", "Each mass is that of one parabolic band with as many holes and the same conductivity or Seebeck coefficient. Those are of the holes alone, and count the undoped crystal's own among them.", "The values without an axis are for grains of all orientations side by side.", "While one sign of carrier conducts, the coefficient depends on how the relaxation time changes with energy, and not on its length. The second set of values has scattering in proportion to the density of states, which in doped crystals missed measurements by more, nearly always falling short, and sometimes had the wrong sign.", "The highest power factor is sought among the dopings of 10¹⁷ to 10²¹ per cm³ that give the coefficient the carriers' own sign, and leave the Fermi level within 0.5 eV of the gap.", "Doping only moves the Fermi level in the static crystal's bands, which is crude at 10²¹ per cm³. Phonon drag and polarons are left out, and whether the crystal can be so doped or so heated isn't calculated.", "The remaining notes are on the crystal's structure and ground state.", "The ground state's two gaps alone don't show whether spin–orbit coupling has inverted the bands.", "Without spin–orbit coupling, the gap in r²SCAN+rVV10 of a compound of Pb, Bi or Po can be far wider than the real one, as it is in PbTe and Bi₂Te₃.", "With spin–orbit coupling a gap in r²SCAN+rVV10 is usually too narrow, unless the bands are inverted, so it needn't be nearer the real one than the gap without."], "caution": "Some of these results are doubtful; see the notes after them.", "structure": {"cell": {"a": 9.545, "c": 19.482}, "sites": [["La", "18f", 0.0128, 0.3855, 0.4215], ["Bi", "6c", 0, 0, 0.1613], ["Te", "18f", 0.0094, 0.2748, 0.5916]], "relaxed_in": "r²SCAN+rVV10", "starting_structure": "a calculated one from the Alexandria database"}, "values": {"net_doping_per_cm3": [1e+18, 1e+19, 1e+20, 1e+21], "seebeck_coefficient_microvolt_per_K": {"300 K": [484, 291, 127, 18], "600 K": [324, 382, 198, 44], "900 K": [-51, 192, 240, 72]}, "seebeck_coefficient_with_scattering_by_density_of_states_microvolt_per_K": {"300 K": [404, 214, 71, -29], "600 K": [174, 309, 134, -19], "900 K": [-119, 85, 175, 8]}, "seebeck_coefficient_by_axis_microvolt_per_K": {"a": {"300 K": [484, 291, 126, 15], "600 K": [406, 382, 196, 39], "900 K": [68, 265, 238, 68]}, "c": {"300 K": [483, 293, 147, 57], "600 K": [-336, 380, 246, 99], "900 K": [-392, -269, 261, 126]}}, "conductivity_over_relaxation_time_1e18_per_ohm_m_s": {"300 K": [0.047, 0.46, 4.0, 20], "600 K": [0.054, 0.35, 3.2, 17], "900 K": [0.36, 0.42, 2.4, 14]}, "conductivity_over_relaxation_time_by_axis_1e18_per_ohm_m_s": {"a": {"300 K": [0.068, 0.66, 5.8, 28], "600 K": [0.071, 0.51, 4.7, 24], "900 K": [0.4, 0.55, 3.4, 19]}, "c": {"300 K": [0.0044, 0.043, 0.38, 4.2], "600 K": [0.018, 0.041, 0.39, 3.7], "900 K": [0.28, 0.17, 0.37, 3.1]}}, "undoped_seebeck_coefficient_microvolt_per_K": {"300 K": -118, "600 K": -80, "900 K": -83}, "undoped_seebeck_coefficient_with_scattering_by_density_of_states_microvolt_per_K": {"300 K": -332, "600 K": -198, "900 K": -141}, "undoped_seebeck_coefficient_by_axis_microvolt_per_K": {"a": {"300 K": 129, "600 K": 77, "900 K": 35}, "c": {"300 K": -900, "600 K": -530, "900 K": -396}}, "undoped_conductivity_over_relaxation_time_1e18_per_ohm_m_s": {"300 K": 0.00013, "600 K": 0.043, "900 K": 0.37}, "undoped_conductivity_over_relaxation_time_by_axis_1e18_per_ohm_m_s": {"a": {"300 K": 0.00015, "600 K": 0.048, "900 K": 0.4}, "c": {"300 K": 9.3e-05, "600 K": 0.033, "900 K": 0.3}}, "undoped_carriers_of_each_sign_per_cm3": {"300 K": 1200000000000000.0, "600 K": 5e+17, "900 K": 5.7e+18}, "fermi_level_below_the_valence_band_top_eV": {"300 K": [-0.08, -0.02, 0.07, 0.26], "600 K": [-0.22, -0.1, 0.03, 0.24], "900 K": [-0.26, -0.21, -0.04, 0.2]}, "conductivity_mass_in_electron_masses": {"300 K": [0.61, 0.62, 0.7, 1.4], "600 K": [0.79, 0.8, 0.87, 1.6], "900 K": [1.1, 1.1, 1.2, 2.0]}, "seebeck_mass_in_electron_masses": {"300 K": [0.93, 0.95, 1.0, 0.59], "600 K": [1.0, 1.0, 1.0, 0.73], "900 K": [1.0, 1.0, 1.0, 0.83]}, "highest_power_factor_over_relaxation_time_1e10_W_per_m_K2_s": {"300 K": 6.5, "600 K": 13, "900 K": 16}, "doping_at_that_power_factor_per_cm3": {"300 K": 9e+19, "600 K": 1e+20, "900 K": 2e+20}, "seebeck_coefficient_at_that_power_factor_microvolt_per_K": {"300 K": 134, "600 K": 168, "900 K": 179}, "gap_of_these_bands_eV": 0.49}, "ground_state": {"method": "r²SCAN+rVV10", "program": "dft", "energy_above_hull_meV_per_atom": 106, "magnetic_order": "none"}, "notes_on_the_results": {"notes": ["The bands are r²SCAN's, corrected by a fit to HSE06's own levels at 33 k-points. Near the edges the fit misses a point that is left out of it by about 3 meV, on average.", "The bands have a gap of 0.49 eV, against a gap of 0.38 eV in r²SCAN with spin–orbit coupling. HSE06 was made self-consistent on a thin k-mesh, which can widen a narrow gap by about 0.05 eV. HSE06 places f bands only roughly, so these results would be unreliable if the narrow f bands of La lay near a band edge, which this calculation doesn't tell.", "Within 0.3 eV of their top, the valence bands have maxima at the zone-boundary point k = (0, 0, 1.5) (one valley). Here k is in the reciprocal axes of the conventional cell. Valleys with a barrier of under 15 meV between them count as one.", "The undoped crystal's own electrons and holes change the coefficient by 10 μV/K or more up to 10¹⁸ per cm³ at 600 K and up to 10¹⁹ at 900 K, and the second set's often at heavier doping and lower temperature too. Those values, of which some even have their sign reversed, hang on the gap, and on giving electrons and holes the same relaxation time."]}, "run_times": {"this_property": ["r²SCAN single point, 2 runs (14 atoms): 21 s (3×3×3 k-mesh) and 50 s (80 k-points) on 4 vCPUs (AMD EPYC).", "r²SCAN single point with band energies, 3 runs (14 atoms, 50 k-points): from 12 s to 30 s (both of those: bands at 45 k-points) on 16 vCPUs (AMD EPYC), summing to 58 s.", "r²SCAN+SOC single point with band energies, 7 runs (14 atoms, 50 k-points): from 74 s (bands at 3 k-points) to 14 min (bands at 57 k-points) on 16 vCPUs (AMD EPYC), summing to 42 min.", "Gaussian-process model of a hybrid's correction to the bands, 3 runs: 1 to 2 s each on 4 vCPUs (AMD EPYC), summing to 4 s.", "HSE06+SOC single point with band energies, 4 runs (14 atoms, 9 k-points, light settings): from 7.4 min (bands at 6 k-points) to 39 min (bands at 9 k-points) on 32 vCPUs, summing to 85 min.", "BoltzTraP2, band interpolation and Boltzmann transport (14 atoms, 8 bands, 159 irreducible k-points): 6 s on 4 vCPUs (AMD EPYC).", "BoltzTraP2, band interpolation and search for valleys (14 atoms, 8 bands, 159 irreducible k-points): 4 s on 4 vCPUs (AMD EPYC).", "Together these used 57 vCPU-hours."]}}